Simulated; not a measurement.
{"formula": "Zr6CoRh", "space_group": "I4/mmm", "property": "magnetocrystalline anisotropy and orbital moments", "method": {"name": "r²SCAN with spin–orbit coupling, in the projected form, by second variation, summed by tetrahedra", "program": "dft", "known_error": "On 20 ferromagnetic metals in our tests, given their measured structures and orders, it had the measured easy direction for 16 and the anisotropy constant within a factor of two for 10, but another order can reverse its sign. r²SCAN has no unique form for spins that can tilt. On 60 random magnets with small cells, in the DFT code but with smearing, older PAW data and coarser k-meshes, the spin–orbit part in its multicollinear form, which we trust less, differed from the projected form's by a median of 21%, and had the other sign for 6. In the projected form, second variation came within 10% of self-consistent runs for 56 of the 58 of those that had both."}, "notes": ["The anisotropy is for 0 K, and includes the dipolar energy. We haven't tested the orbital moments against measurements.", "An element's sites are numbered as they come in the structure.", "The remaining notes are on the crystal's structure and ground state.", "r²SCAN puts the magnetic metals Cr, Fe and Co too low in energy beside many of their compounds, so one that has been made can seem unstable, most of all where that element is among its competing phases.", "r²SCAN can give a metal moments that are too large, or that the real one lacks, and can choose the wrong order."], "caution": "The crystal's structure or ground state is in some doubt; see the notes after the results.", "structure": {"cell": {"a": 4.622, "c": 15.019}, "sites": [["Zr", "4e", 0, 0, 0.2488], ["Zr", "8g", 0, 0.5, 0.1079], ["Co", "2a", 0, 0, 0], ["Rh", "2b", 0, 0, 0.5]], "relaxed_in": "r²SCAN", "starting_structure": "a calculated one from the Alexandria database"}, "values": {"anisotropy_constant_MJ_per_m3": -0.094, "anisotropy_energy_meV_per_magnetic_atom": -0.094, "easy_plane_at_right_angles_to": "c", "direction_is_clear_of_the_k_point_error": true, "spin_magnetisation_T": 0.11, "orbital_moments_μB": {"spins along c": {"Zr2": -0.004, "Co": 0.055, "Rh": 0.013}, "spins along a": {"Zr2": -0.004, "Co": 0.06, "Rh": 0.014}}}, "ground_state": {"method": "r²SCAN", "program": "dft", "energy_above_hull_meV_per_atom": 29, "magnetic_order": "ferromagnetic", "kind_of_order_is_decided_in_this_method": false}, "notes_on_the_results": {"notes": ["Spin–orbit coupling is added to the collinear state by second variation. In r²SCAN the spin moments within atomic spheres are Co 1.60, Rh 0.18 μB.", "The spins lie in the plane at right angles to c. Along c they cost 0.094 meV per magnetic atom more, so K = −0.094 MJ/m³, to within about 0.004 from the k-points and how they are summed.", "In meV per magnetic atom, the energy along a less that along c is made of −0.089 from spin–orbit coupling in second variation with smearing, −0.002 from removing the smearing and −0.003 from the dipolar fields between the atoms (without a sample's shape). Half the change in each element's spin–orbit energy is Zr −0.032, Co −0.041, Rh −0.014. That splits what two elements cause together equally between them, and would add up to the first part if second order were exact.", "Orbital moments are means over a site's atoms, projected on orthogonalised (Löwdin) atomic orbitals, in second variation, and positive where parallel to the atom's spin.", "The anisotropy field 2|K|/M would be 2.24 T, but no field, magnetic hardness or energy product is given as a value where μ₀M is under 0.2 T.", "The dipolar part is summed over the spin density of the run without spin–orbit coupling. It leaves out each atom's field on itself, taking an atom to be all the points that lie nearest to it.", "In its projected form, r²SCAN sees the spin density only along the direction that is being tested, so a tilt of the spins away from that direction has no exchange field.", "The finest k-mesh has 1,944 points. The directions' energies are summed on it by tetrahedra, which have no smearing but converge more slowly with the k-mesh. The density, the spin and orbital moments and the elements' shares have a Gaussian smearing of 0.1 eV. The PAW data and the cutoff, of 561 eV, are the defaults of the DFT code.", "The remaining notes are on the crystal's structure and ground state.", "The magnetic order is undecided, since the lowest states are too close to rank with confidence."]}, "run_times": {"this_property": ["r²SCAN single point (8 atoms, 243 k-points, spin-polarised): 12 s on 4 vCPUs (Intel Xeon).", "NumPy and SciPy, dipolar sum over the spin density: 3 s on 4 vCPUs (Intel Xeon).", "r²SCAN single point with force-theorem magnetic anisotropy, continued from the converged state (8 atoms, 243 k-points, 1,944-point k-mesh for the non-self-consistent bands, spin-polarised): 2.2 min on 4 vCPUs (Intel Xeon).", "Together these used 9.7 vCPU-minutes."]}}